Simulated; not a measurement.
{"formula": "Li3MoCl6", "space_group": "P-31c", "property": "refractive index and optical absorption", "method": {"name": "r²SCAN+U by independent particles, moved to HSE06's gap, without excitons, local fields, phonons or spin–orbit coupling", "program": "dft", "known_error": "We have no test on magnets, and in our tests on 54 other crystals with direct gaps over 1.2 eV, it missed the refractive index measured below the gap by 3% on average."}, "notes": ["In a magnet one shift for all transitions is crude, and those within an ion's own shell, which colour many such crystals, are missing.", "The onsets share the error of HSE06's gap. In our one test on a magnet of a 4d or 5d metal HSE06's gap was about 2 eV wider than the measured one, and in 44 magnetic insulators of 3d metals it missed by 0.7 eV on average.", "Coordinates of k are in the reciprocal axes of the conventional cell.", "The remaining notes are on the crystal's structure and ground state.", "The gap in r²SCAN+U may be too narrow, but a U on Mo or W can also open a gap in a crystal that is really a metal.", "r²SCAN+U can choose the wrong magnetic order, or give one to a crystal that really has none."], "caution": "The crystal's structure or ground state is in some doubt; see the notes after the results.", "structure": {"cell": {"a": 6.344, "c": 11.769}, "sites": [["Li", "2a", 0, 0, 0.25], ["Li", "4f", "1/3", "2/3", 0.5363], ["Mo", "2c", "1/3", "2/3", 0.25], ["Cl", "12i", 0.0259, 0.3465, 0.1257]], "relaxed_in": "r²SCAN+U (U = 2.7 eV on Mo)", "starting_structure": "a guess, made by putting other elements into another crystal's structure, and relaxing or resizing it with learned potentials"}, "values": {"refractive_index_at_long_wavelengths": 1.85, "electronic_permittivity": 3.41, "refractive_index_at_589_nm": 1.89, "refractive_index_at_589_nm_by_polarisation": {"across c": 1.88, "along c": 1.9}, "birefringence_at_long_wavelengths": 0.018, "birefringence_at_589_nm": 0.021, "abbe_number": 29, "onset_of_direct_absorption_at_1_per_μm_eV": 4.18, "onset_above_band_gap_eV": 0.51, "onset_of_direct_absorption_at_10_per_μm_eV": 5.26, "direct_absorption_at_589_nm_per_μm": 0, "efficiency_of_an_ideal_solar_cell_0.5_μm_thick_by_direct_absorption_percent": 0.0}, "ground_state": {"method": "r²SCAN+U", "program": "dft", "energy_above_hull_meV_per_atom": 10, "magnetic_order": "ferromagnetic", "kind_of_order_is_decided_in_this_method": false}, "notes_on_the_results": {"notes": ["Every transition is moved up by 0.18 eV, which makes the least direct gap 4.06 eV, as in HSE06. The band gap in HSE06 is 3.67 eV, and without a phonon or the flip of a spin nothing is absorbed between the two.", "The transition across r²SCAN+U's least direct gap, at a point near k = (0.43, −0.19, 0.33), is forbidden or nearly so: its Kane energy 2|p|²/m is under 0.01 eV. The first transition at that point whose mean Kane energy is 1 eV or more lies 1.35 eV higher.", "The polarisations' onsets lie close together: their spread, from where one reaches 1 per μm to where all do, is 0.03 eV.", "Up to 11 eV, the mean ε₂, smoothed by 0.1 eV, has peaks of 0.45 at 4.4 eV, 4.0 at 6.3 eV and 1.8 at 8.2 eV.", "The remaining notes are on the crystal's structure and ground state.", "The magnetic order is undecided, since the lowest states are too close to rank with confidence."]}, "run_times": {"this_property": ["HSE06 single point with band energies (20 atoms, 18 k-points, bands at 5 k-points, spin-polarised): 52 s on 16 vCPUs (Intel Xeon).", "PBEsol+U single point (20 atoms, 12 k-points, spin-polarised): 11 s on 4 vCPUs (Intel Xeon).", "HSE06 single point (20 atoms, 18 k-points, spin-polarised): 28 s on 16 vCPUs (Intel Xeon).", "r²SCAN+U single point with independent-particle optics (20 atoms, 144 k-points, 157 bands, k·p interpolation between the k-points, spin-polarised): 76 s on 16 vCPUs (Intel Xeon).", "r²SCAN+U single point with independent-particle optics (20 atoms, 144 k-points, 1 k-point for the optics, 52 empty bands, spin-polarised): 40 s on 16 vCPUs (Intel Xeon).", "Together these used 53 vCPU-minutes."]}}